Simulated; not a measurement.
{"formula": "BiVO(PO4)", "space_group": "P-1", "property": "electric field gradients and quadrupole couplings", "method": {"name": "r²SCAN+U (U = 1 eV on V)", "program": "dft", "known_error": "In our tests on 74 crystals, none a known magnet or with a U, 83 quadrupole couplings lay typically 10% from the measured ones, but small ones can be far off, and in four salts with nearly degenerate d orbitals Fe's Mössbauer splittings were mostly 1.6 to 3 times too large."}, "notes": ["The gradients are for atoms at rest. Vzz is the tensor's principal value of largest size. A coupling is the size of eQVzz/h, for the isotope's tabulated quadrupole moment Q (Stone, IAEA, INDC(NDS)-0833, 2021, and for Bi arXiv:2503.19488). A site's number counts its element's sites in the structure's order. The gradients are calculated with harder PAW data than usual, which can change the gradients at elements other than Bi by about a tenth.", "Spin–orbit coupling is left out, which can move the gradients at and beside Bi. In our tests it moved some heavy elements' by next to nothing, and Bi's in Bi₂Se₃ by over half.", "The gradients are those of the magnetic state, whose order, uneven filling of the orbitals or slight distortion can give a site a gradient or an asymmetry that the structure's symmetry forbids. Where it makes a site's atoms differ, the largest is given. An NQR line leaves out the hyperfine field of that order, which would split it.", "The remaining notes are on the crystal's structure and ground state.", "In our tests on oxides, the gap in r²SCAN with a U missed measured ones by 0.5 eV on average, and was about as often too wide as too narrow.", "With spin–orbit coupling a gap in r²SCAN+U is usually too narrow, so it needn't be nearer the real one than the gap without.", "r²SCAN+U can choose the wrong magnetic order, or give one to a crystal that really has none."], "values": {"sites": {"Bi": {"Vzz_1e21_V_per_m2": -79.0, "asymmetry": 0.4, "Vzz_axis": "towards a neighbouring O", "isotope": "209Bi", "quadrupole_coupling_size_MHz": 806, "highest_NQR_line_MHz": 133}, "V": {"Vzz_1e21_V_per_m2": 1.96, "asymmetry": 0.42, "isotope": "51V", "quadrupole_coupling_size_MHz": 2.46, "highest_NQR_line_MHz": 0.517}, "P": {"Vzz_1e21_V_per_m2": -1.54, "asymmetry": 0.47}, "O1": {"Vzz_1e21_V_per_m2": 9.28, "asymmetry": 0.7, "isotope": "17O", "quadrupole_coupling_size_MHz": 5.74, "highest_NQR_line_MHz": 1.6}, "O2": {"Vzz_1e21_V_per_m2": 8.93, "asymmetry": 0.64, "isotope": "17O", "quadrupole_coupling_size_MHz": 5.53, "highest_NQR_line_MHz": 1.55}, "O3": {"Vzz_1e21_V_per_m2": 5.89, "asymmetry": 0.64, "isotope": "17O", "quadrupole_coupling_size_MHz": 3.64, "highest_NQR_line_MHz": 1.02}, "O4": {"Vzz_1e21_V_per_m2": 8.35, "asymmetry": 0.39, "isotope": "17O", "quadrupole_coupling_size_MHz": 5.17, "highest_NQR_line_MHz": 1.51}, "O5": {"Vzz_1e21_V_per_m2": 8.17, "asymmetry": 0.51, "isotope": "17O", "quadrupole_coupling_size_MHz": 5.05, "highest_NQR_line_MHz": 1.45}}}, "structure": {"cell": {"a": 5.34, "b": 6.65, "c": 6.715, "alpha": 110.56, "beta": 106.6, "gamma": 98.07}, "sites": [["Bi", "2i", 0.1093, 0.2748, 0.0474], ["V", "2i", 0.3279, 0.863, 0.7292], ["P", "2i", 0.3383, 0.3198, 0.6181], ["O", "2i", 0.1058, 0.2754, 0.3952], ["O", "2i", 0.2384, 0.168, 0.7249], ["O", "2i", 0.262, 0.9973, 0.0456], ["O", "2i", 0.4022, 0.7215, 0.4199], ["O", "2i", 0.4004, 0.5683, 0.7859]], "relaxed_in": "r²SCAN+U (U = 1 eV on V)", "starting_structure": "a calculated one from the Open Quantum Materials Database"}, "ground_state": {"method": "r²SCAN+U", "program": "dft", "energy_above_hull_meV_per_atom": 67, "magnetic_order": "antiferromagnetic"}, "notes_on_the_results": {"notes": ["By Löwdin's projections, Bi's p orbital along the axis of Vzz holds 0.69 electrons, and the two across it 0.48 each on average. These counts move charge from anions to cations, so they compare only between sites with like neighbours, and to about 0.03 electron. In our tests such counts followed large changes of a gradient, but not always those of about 10%."]}, "run_times": {"this_property": ["r²SCAN+U single point with electric field gradients (16 atoms, 200 k-points, spin-polarised, 800 eV cutoff): 2.3 min on 16 vCPUs (AMD EPYC).", "r²SCAN+U single point (16 atoms, 200 k-points, spin-polarised): 1.7 min on 16 vCPUs (AMD EPYC).", "Together these used 63 vCPU-minutes."]}}